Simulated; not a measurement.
{"formula": "Y2InNpO8", "space_group": "Cmmm", "property": "orbital make-up of the electronic states", "method": {"name": "r²SCAN, with Löwdin's projections of the states", "program": "our DFT code", "known_error": "In our tests on 61 crystals, our DFT code and VASP agreed within 0.05 eV on a centre and 1 point on a share nine times in ten, but another choice of orbitals often changes a share by 10 to 60% of itself, and typically moves a centre by 0.1 eV, or by 0.3 for an early metal's d and 0.7 for a metal's p."}, "notes": ["Our DFT code projects the states on free atoms' orbitals, made orthogonal by Löwdin's method, and our own script averages over energy, so counts and shares are approximate.", "A shell's centre is the mean energy of the middle 80% of its filled states, over all its element's atoms, and its marks are the means around their 10% and 90% points. Its count includes its share of the bonds, so a formally empty shell has one too.", "What a shell has below the lowest energy that is counted, as in the 2s bands of N, O and F, is left out, so its count can be short.", "Energies are from the valence-band top, and states are counted down to −12 eV, or −17 for In 5s. A shell may have gaps between its marks, so its centre is a mean and needn't be a level. Weight in a distant band can pull a mark far out, and the centre too.", "In reality the 5f states of Np are much changed by spin–orbit coupling and by correlation, which are left out, so their figures are only a rough guide.", "The shares of the highest filled and the lowest empty state are means over any states that are degenerate with them. Those within 0.3 eV can differ, since a flatter band nearby can outweigh that state.", "The rest of the states lies in shells that aren't named, such as most elements' outer s, or in no orbital, as between the atoms. Most metals' empty p shells aren't projected on, so their neighbours' counts and shares take in part of that weight.", "The d shells of Y and Np are wide enough to take in part of the neighbours' states, so their weight in the filled states can be too high.", "These states are calculated without spin–orbit coupling, which would split In 5p.", "The remaining notes are on the crystal's structure and ground state.", "Where empty 5f levels set the gap, that in r²SCAN can be far narrower than a hybrid functional's, and we haven't tested it against measurement.", "With spin–orbit coupling a gap in r²SCAN is usually too narrow, so it needn't be nearer the real one than the gap without."], "values": {"filled_shells": {"Y 4d": {"electrons_per_atom": 1.1, "centre_eV": -2.22, "lower_mark_eV": -3.9, "upper_mark_eV": -0.7}, "In 5s": {"electrons_per_atom": 0.6, "centre_eV": -4.87, "lower_mark_eV": -12.6, "upper_mark_eV": -1.9}, "In 5p": {"electrons_per_atom": 0.7, "centre_eV": -2.73, "lower_mark_eV": -3.7, "upper_mark_eV": -1.2}, "Np 6d": {"electrons_per_atom": 1.7, "centre_eV": -3.41, "lower_mark_eV": -4.3, "upper_mark_eV": -1.9}, "Np 5f": {"electrons_per_atom": 3.5, "centre_eV": -2.06, "lower_mark_eV": -3.1, "upper_mark_eV": -0.7}, "O 2p": {"electrons_per_atom": 4.7, "centre_eV": -1.81, "lower_mark_eV": -3.7, "upper_mark_eV": -0.4}}, "shares_within_0.3_eV_of_the_valence_band_top_percent": {"O 2p": 89, "Np 5f": 4, "Y 4d": 2, "the rest": 4}, "shares_within_0.3_eV_of_the_conduction_band_bottom_percent": {"Np 5f": 98, "O 2p": 2}, "shares_of_the_highest_filled_state_percent": {"O 2p": 86, "Np 5f": 7, "the rest": 6}, "shares_of_the_lowest_empty_state_percent": {"Np 5f": 99, "O 2p": 1}}, "structure": {"cell": {"a": 6.875, "b": 7.202, "c": 6.939}, "sites": [["Y", "4k", 0, 0, 0.2411], ["In", "2b", 0.5, 0, 0], ["Np", "2c", 0.5, 0, 0.5], ["O", "4g", 0.2053, 0, 0], ["O", "4h", 0.2101, 0, 0.5], ["O", "8n", 0, 0.3162, 0.2778]], "relaxed_in": "r²SCAN", "starting_structure": "a calculated one from the Alexandria database"}, "ground_state": {"method": "r²SCAN", "program": "our DFT code", "energy_above_hull_meV_per_atom": 93, "magnetic_order": "none"}, "run_times": {"this_property": ["Our DFT code, r²SCAN single point with density of states (12 atoms, 100 k-points, 968-point k-mesh for the density of states): 19 s on 16 vCPUs (Intel Xeon)."]}}